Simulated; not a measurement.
{"pair": "Ru–Ba", "atomic_numbers": [44, 56], "series": ["Short-range repulsion between Ru and another atom", "Short-range repulsion between Ba and another atom"], "about": "The energy of two neutral atoms as they're pushed together, over that of the separate atoms in the same method. It sets how an ion scatters and slows in plasma etching, sputtering and implantation. Each value is that of the lowest electronic state found with the nuclei at rest. A real collision can be too fast to stay in that state, and can eject electrons, and in a solid the neighbours change the last few eV.", "method": "All-electron calculations in PySCF, spin-unrestricted, with scalar relativity (spin-free X2C), Gaussian nuclei, density fitting and no spin–orbit coupling. The basis is Dyall's uncontracted all-electron triple-zeta one, to which we added even-tempered diffuse functions, and d and f functions in its gaps. It has no counterpoise correction. Of the functionals, r²SCAN is the main one, and only ωB97M-V has a term for dispersion.", "search": "At each distance r²SCAN searched the spins and the numbers of filled σ, π, δ and φ orbitals, in the like double-zeta basis, with real orbitals and the symmetry C2v. It moved one electron at a time, tried the neighbouring distances' configurations and orbitals, and tried opposite spins on the two atoms. The other methods ranked up to twelve of its configurations within 2 eV of its lowest, in that basis. Its own lowest few and each of theirs were then run in the triple-zeta basis, where each method gives its lowest. They all start from r²SCAN's orbitals, so they can miss a state that it puts higher or lacks, as where Hartree–Fock would part the two spins further, or slide into another of the same symmetry. No solution's stability was tested, so one may be a saddle point, and too high. For each free atom, up to eight within 2 eV were run in every method. A d-block atom was also run from every high-spin filling of its s and d orbitals, and of their hybrids. Under about 100 eV, Hartree–Fock then made a like search of its own for the pair, and gives the lower of its two results. MP2 and CCSD(T) weren't run on that search's states.", "correlated_methods": "CCSD(T) is unrestricted MP2 in the triple-zeta basis, plus the difference between CCSD(T) and MP2 in the double-zeta one, without its highest empty orbitals. For the pair it's the lowest over the configurations that are lowest in r²SCAN, ωB97M-V or MP2. A run with an amplitude over 0.6 has broken down, and isn't counted, for the pair or for an atom. CCSD(T) also needs the same Hartree–Fock determinant in both bases. So under 100 eV it isn't given where a jump in the difference between their MP2 correlation energies suggests otherwise, as at about 0.2% of points. MP2 and CCSD(T) correlate the outer 36 of the 100 electrons, and are given only at distances where a gap still lies between those and the rest. In MP2 tests of four heavy pairs that freeze shallow shells, that raised the repulsion by up to 4% at 20 to 110 eV, and by up to 16% at a few eV.", "formulas": "ZBL, Kr–C and Molière aren't calculations of this pair. They're the general screened Coulomb formulas that simulators of sputtering and implantation use, with the last two on Firsov's screening length, as in SDTrimSP's manual (Mutzke et al., report IPP 2019-02).", "numerical_checks": "A sample of 89 pairs was searched again, about twice as widely. Atoms with open d shells are the hardest to search, and there is one such atom in 39 of those pairs, and two in 14. Of the sample's 1845 distances, the second search was over 0.05 eV lower at 5 (at worst by 0.08 eV, for Mg–La at 2.2 Å, or 4% of its energy of 2.11 eV), and the first at 4 (at worst by 0.12 eV, for Br–Zr at 2 Å, or 7.1% of its energy of -1.67 eV). At 24 test geometries of 12 pairs, a much finer grid, exact integrals on the same density, and dropping fewer nearly dependent functions each moved r²SCAN's repulsion by at most 0.004 eV, and at most 0.7%.", "lab_check": "This sort of pair hasn't been checked against measurements, which we have only for pairs of noble gases. Pairs of noble gases missed our check against 26 curves of 14 pairs, which were fitted to the scattering of fast beams between 1954 and 1974, and mostly come from one review (Leonas, Sov. Phys. Usp. 15, 266 (1973)). At the middles of those curves, from 0.4 to 78 eV, r²SCAN's closest approach is off by a mean 5.4% (the mark was 5%, the signed mean is +3.7% and the worst 13%), CCSD(T)'s by 5.4% and the ZBL formula's by 9.7%. In its changes between pairs, of a mean 0.61 Å, r²SCAN is off by 21% (the mark was a third), with the right sign in 219 of the 222 over 0.1 Å.", "doubts": ["Some of these results are doubtful; see the notes after them."], "free_atoms_in_r²SCAN": {"Ru": {"spin": 4, "highest_filled_level_eV": -4.29}, "Ba": {"spin": 0, "highest_filled_level_eV": -3.21}}, "energies_eV": [{"distance_Å": 0.35, "r²SCAN": 9057.3, "LDA": 9032.3, "PBE0": 9052.5, "ωB97M-V": 9057.6, "Hartree–Fock": 9075.6, "MP2": 9069.1, "CCSD(T)": 9071.1, "ZBL": 9468.1, "Kr–C": 8746.1, "Molière": 9878.9}, {"distance_Å": 0.4, "r²SCAN": 6262.6, "LDA": 6242.7, "PBE0": 6259.9, "ωB97M-V": 6264.0, "Hartree–Fock": 6280.7, "MP2": 6273.7, "CCSD(T)": 6276.0, "ZBL": 6530.6, "Kr–C": 5991.5, "Molière": 7077.3}, {"distance_Å": 0.45, "r²SCAN": 4521.4, "LDA": 4504.2, "PBE0": 4520.0, "ωB97M-V": 4523.4, "Hartree–Fock": 4541.4, "MP2": 4531.7, "CCSD(T)": 4534.9, "ZBL": 4631.6, "Kr–C": 4214.5, "Molière": 5179.0}, {"distance_Å": 0.5, "r²SCAN": 3348.4, "LDA": 3332.3, "PBE0": 3347.3, "ωB97M-V": 3350.4, "Hartree–Fock": 3370.4, "MP2": 3357.4, "CCSD(T)": 3361.5, "ZBL": 3359.7, "Kr–C": 3030.2, "Molière": 3849.5}, {"distance_Å": 0.6, "r²SCAN": 1893.2, "LDA": 1880.0, "PBE0": 1892.8, "ωB97M-V": 1895.6, "Hartree–Fock": 1914.0, "MP2": 1900.0, "CCSD(T)": 1903.1, "ZBL": 1863.2, "Kr–C": 1650.6, "Molière": 2198.4}, {"distance_Å": 0.7, "r²SCAN": 1092.3, "LDA": 1082.0, "PBE0": 1092.8, "ωB97M-V": 1095.1, "Hartree–Fock": 1110.4, "MP2": 1096.5, "CCSD(T)": 1100.0, "ZBL": 1089.2, "Kr–C": 948.1, "Molière": 1294.7}, {"distance_Å": 0.8, "r²SCAN": 664.9, "LDA": 657.1, "PBE0": 665.6, "ωB97M-V": 667.1, "Hartree–Fock": 679.7, "MP2": 668.6, "CCSD(T)": 671.5, "ZBL": 662.1, "Kr–C": 566.0, "Molière": 779.1}, {"distance_Å": 0.9, "r²SCAN": 420.7, "LDA": 414.1, "PBE0": 421.4, "ωB97M-V": 422.8, "Hartree–Fock": 434.7, "MP2": 423.6, "CCSD(T)": 426.1, "ZBL": 415.2, "Kr–C": 347.4, "Molière": 476.4}, {"distance_Å": 1.0, "r²SCAN": 264.1, "LDA": 258.6, "PBE0": 264.9, "ωB97M-V": 266.1, "Hartree–Fock": 277.8, "MP2": 265.0, "CCSD(T)": 268.4, "ZBL": 267.2, "Kr–C": 217.7, "Molière": 294.9}, {"distance_Å": 1.1, "r²SCAN": 164.3, "LDA": 159.9, "PBE0": 165.1, "ωB97M-V": 166.0, "Hartree–Fock": 175.8, "MP2": 165.1, "CCSD(T)": 167.8, "ZBL": 175.9, "Kr–C": 138.6, "Molière": 184.5}, {"distance_Å": 1.2, "r²SCAN": 101.4, "LDA": 97.85, "PBE0": 102.1, "ωB97M-V": 102.8, "Hartree–Fock": 111.1, "MP2": 102.0, "CCSD(T)": 104.3, "ZBL": 118.1, "Kr–C": 89.24, "Molière": 116.3}, {"distance_Å": 1.3, "r²SCAN": 62.02, "LDA": 58.98, "PBE0": 62.63, "ωB97M-V": 63.15, "Hartree–Fock": 70.5, "MP2": 62.14, "CCSD(T)": 64.33, "ZBL": 80.82, "Kr–C": 58.01, "Molière": 73.87}, {"distance_Å": 1.4, "r²SCAN": 37.18, "LDA": 34.5, "PBE0": 37.73, "ωB97M-V": 38.14, "Hartree–Fock": 44.88, "MP2": 36.9, "CCSD(T)": 39.04, "ZBL": 56.23, "Kr–C": 37.99, "Molière": 47.19}, {"distance_Å": 1.5, "r²SCAN": 21.43, "LDA": 18.99, "PBE0": 21.94, "ωB97M-V": 22.28, "Hartree–Fock": 28.63, "MP2": 20.78, "CCSD(T)": 22.96, "ZBL": 39.72, "Kr–C": 25.03, "Molière": 30.3}, {"distance_Å": 1.6, "r²SCAN": 11.43, "LDA": 9.166, "PBE0": 11.92, "ωB97M-V": 12.2, "Hartree–Fock": 18.31, "MP2": 10.46, "CCSD(T)": 12.7, "ZBL": 28.44, "Kr–C": 16.57, "Molière": 19.54}, {"distance_Å": 1.8, "r²SCAN": 1.35, "LDA": -0.678, "PBE0": 1.841, "ωB97M-V": 2.042, "Hartree–Fock": 7.686, "MP2": -0.143, "CCSD(T)": 2.266, "ZBL": 15.12, "Kr–C": 7.357, "Molière": 8.222}, {"distance_Å": 2.0, "r²SCAN": -1.912, "LDA": -3.804, "PBE0": -1.398, "ωB97M-V": -1.26, "Hartree–Fock": 3.468, "MP2": -3.798, "CCSD(T)": -1.243, "ZBL": 8.356, "Kr–C": 3.309, "Molière": 3.502}, {"distance_Å": 2.2, "r²SCAN": -2.818, "LDA": -4.213, "PBE0": -2.228, "ωB97M-V": -1.908, "Hartree–Fock": 2.002, "MP2": -4.204, "CCSD(T)": -1.784, "ZBL": 4.759, "Kr–C": 1.504, "Molière": 1.507}], "closest_approach": {"about": "The turning point of a head-on collision with that energy in the centre-of-mass frame, by interpolating each method's energies.", "values": [{"energy_eV": 1, "distance_Å": {"r²SCAN": 1.814, "LDA": 1.745, "PBE0": 1.834, "ωB97M-V": 1.841, "MP2": 1.764, "CCSD(T)": 1.847, "ZBL": 2.794, "Kr–C": 2.304, "Molière": 2.298}, "formulas'_errors_in_%_of_r²SCAN's_distance": {"ZBL": 54.1, "Kr–C": 27.0, "Molière": 26.7}, "of_the_methods_but_Hartree–Fock": {"spread_in_%_of_r²SCAN's_distance": 5.6, "against_ZBL": "all stop the atoms closer together"}}, {"energy_eV": 3, "distance_Å": {"r²SCAN": 1.747, "LDA": 1.698, "PBE0": 1.761, "ωB97M-V": 1.768, "Hartree–Fock": 2.046, "MP2": 1.716, "CCSD(T)": 1.776, "ZBL": 2.37, "Kr–C": 2.025, "Molière": 2.037}, "formulas'_errors_in_%_of_r²SCAN's_distance": {"ZBL": 35.7, "Kr–C": 15.9, "Molière": 16.6}, "of_the_methods_but_Hartree–Fock": {"spread_in_%_of_r²SCAN's_distance": 4.5, "against_ZBL": "all stop the atoms closer together"}}, {"energy_eV": 10, "distance_Å": {"r²SCAN": 1.619, "LDA": 1.589, "PBE0": 1.625, "ωB97M-V": 1.629, "Hartree–Fock": 1.738, "MP2": 1.606, "CCSD(T)": 1.636, "ZBL": 1.938, "Kr–C": 1.724, "Molière": 1.754}, "formulas'_errors_in_%_of_r²SCAN's_distance": {"ZBL": 19.7, "Kr–C": 6.5, "Molière": 8.4}, "of_the_methods_but_Hartree–Fock": {"spread_in_%_of_r²SCAN's_distance": 2.9, "against_ZBL": "all stop the atoms closer together"}}, {"energy_eV": 30, "distance_Å": {"r²SCAN": 1.44, "LDA": 1.425, "PBE0": 1.443, "ωB97M-V": 1.446, "Hartree–Fock": 1.49, "MP2": 1.438, "CCSD(T)": 1.451, "ZBL": 1.584, "Kr–C": 1.456, "Molière": 1.502}, "formulas'_errors_in_%_of_r²SCAN's_distance": {"ZBL": 10.0, "Kr–C": 1.1, "Molière": 4.3}, "of_the_methods_but_Hartree–Fock": {"spread_in_%_of_r²SCAN's_distance": 1.8, "against_ZBL": "all stop the atoms closer together"}}, {"energy_eV": 100, "distance_Å": {"r²SCAN": 1.203, "LDA": 1.196, "PBE0": 1.204, "ωB97M-V": 1.206, "Hartree–Fock": 1.223, "MP2": 1.204, "CCSD(T)": 1.209, "ZBL": 1.243, "Kr–C": 1.174, "Molière": 1.233}, "formulas'_errors_in_%_of_r²SCAN's_distance": {"ZBL": 3.4, "Kr–C": -2.4, "Molière": 2.5}, "of_the_methods_but_Hartree–Fock": {"spread_in_%_of_r²SCAN's_distance": 1.1, "against_ZBL": "all stop the atoms closer together"}}, {"energy_eV": 300, "distance_Å": {"r²SCAN": 0.973, "LDA": 0.969, "PBE0": 0.973, "ωB97M-V": 0.974, "Hartree–Fock": 0.983, "MP2": 0.974, "CCSD(T)": 0.976, "ZBL": 0.973, "Kr–C": 0.931, "Molière": 0.996}, "formulas'_errors_in_%_of_r²SCAN's_distance": {"ZBL": 0.0, "Kr–C": -4.3, "Molière": 2.4}, "of_the_methods_but_Hartree–Fock": {"spread_in_%_of_r²SCAN's_distance": 0.8, "against_ZBL": "they disagree on the sign"}}, {"energy_eV": 1000, "distance_Å": {"r²SCAN": 0.717, "LDA": 0.715, "PBE0": 0.717, "ωB97M-V": 0.718, "Hartree–Fock": 0.721, "MP2": 0.718, "CCSD(T)": 0.719, "ZBL": 0.717, "Kr–C": 0.69, "Molière": 0.75}, "formulas'_errors_in_%_of_r²SCAN's_distance": {"ZBL": -0.1, "Kr–C": -3.8, "Molière": 4.6}, "of_the_methods_but_Hartree–Fock": {"spread_in_%_of_r²SCAN's_distance": 0.5, "against_ZBL": "they disagree on the sign"}}, {"energy_eV": 3000, "distance_Å": {"r²SCAN": 0.519, "LDA": 0.518, "PBE0": 0.519, "ωB97M-V": 0.519, "Hartree–Fock": 0.52, "MP2": 0.519, "CCSD(T)": 0.519, "ZBL": 0.518, "Kr–C": 0.502, "Molière": 0.544}, "formulas'_errors_in_%_of_r²SCAN's_distance": {"ZBL": -0.1, "Kr–C": -3.3, "Molière": 4.8}, "of_the_methods_but_Hartree–Fock": {"spread_in_%_of_r²SCAN's_distance": 0.3, "against_ZBL": "they disagree on the sign"}}]}, "momentum_transfer_cross_section": {"about": "The classical scattering integral of 1 − cos θ over the impact area, at that energy in the centre-of-mass frame, by our own quadrature. A calculated curve counts only where it's positive, so the pair's attraction is left out. The nuclear stopping is the energy that the moving atom loses to one at rest, integrated over the impact area, and so is that area times half its loss in a head-on collision. It's for the elements' mean masses, and leaves out electronic stopping.", "values": [{"energy_eV": 100, "area_Å²": {"r²SCAN": 5.13, "LDA": 5.07, "PBE0": 5.15, "ωB97M-V": 5.16, "MP2": 5.15, "CCSD(T)": 5.19, "ZBL": 5.6, "Kr–C": 4.93, "Molière": 5.37}, "formulas'_errors_in_%_of_r²SCAN's_area": {"ZBL": 9.2, "Kr–C": -3.9, "Molière": 4.6}, "nuclear_stopping": {"Ru on Ba": {"energy_in_the_laboratory_eV": 174, "eV_Å²": {"r²SCAN": 435.0, "ZBL": 475.0}}, "Ba on Ru": {"energy_in_the_laboratory_eV": 236, "eV_Å²": {"r²SCAN": 591.0, "ZBL": 646.0}}}}, {"energy_eV": 300, "area_Å²": {"r²SCAN": 3.47, "LDA": 3.44, "PBE0": 3.47, "ωB97M-V": 3.48, "MP2": 3.48, "CCSD(T)": 3.49, "ZBL": 3.5, "Kr–C": 3.19, "Molière": 3.6}, "formulas'_errors_in_%_of_r²SCAN's_area": {"ZBL": 1.0, "Kr–C": -8.0, "Molière": 3.9}, "nuclear_stopping": {"Ru on Ba": {"energy_in_the_laboratory_eV": 521, "eV_Å²": {"r²SCAN": 882.0, "ZBL": 891.0}}, "Ba on Ru": {"energy_in_the_laboratory_eV": 708, "eV_Å²": {"r²SCAN": 1200.0, "ZBL": 1210.0}}}}, {"energy_eV": 1000, "area_Å²": {"r²SCAN": 1.98, "LDA": 1.97, "PBE0": 1.99, "ωB97M-V": 1.99, "MP2": 1.99, "CCSD(T)": 1.99, "ZBL": 1.96, "Kr–C": 1.82, "Molière": 2.13}, "formulas'_errors_in_%_of_r²SCAN's_area": {"ZBL": -1.2, "Kr–C": -8.5, "Molière": 7.2}, "nuclear_stopping": {"Ru on Ba": {"energy_in_the_laboratory_eV": 1736, "eV_Å²": {"r²SCAN": 1680.0, "ZBL": 1660.0}}, "Ba on Ru": {"energy_in_the_laboratory_eV": 2359, "eV_Å²": {"r²SCAN": 2290.0, "ZBL": 2260.0}}}}, {"energy_eV": 3000, "area_Å²": {"r²SCAN": 1.08, "LDA": 1.07, "PBE0": 1.08, "ωB97M-V": 1.08, "MP2": 1.08, "CCSD(T)": 1.08, "ZBL": 1.07, "Kr–C": 0.996, "Molière": 1.18}, "formulas'_errors_in_%_of_r²SCAN's_area": {"ZBL": -1.0, "Kr–C": -7.6, "Molière": 9.6}, "nuclear_stopping": {"Ru on Ba": {"energy_in_the_laboratory_eV": 5208, "eV_Å²": {"r²SCAN": 2740.0, "ZBL": 2710.0}}, "Ba on Ru": {"energy_in_the_laboratory_eV": 7076, "eV_Å²": {"r²SCAN": 3720.0, "ZBL": 3690.0}}}}]}, "electronic_states": {"about": "In r²SCAN. The screening is the energy as a share of the bare nuclei's repulsion. The spin is the excess of electrons with one spin over those with the other, or 2S. Where S² is well over S(S + 1), the determinant mixes several spin states, and its spin needn't be the true ground state's. Other methods' spins are given where their lowest configuration's differs. A dipole is positive if the second atom's end is. The next configuration's energy is over the lowest's, and is given only where one that was run lies within 1 eV. It has to differ in its numbers of σ, π, δ or φ electrons, or of doubly filled orbitals.", "values": [{"distance_Å": 0.35, "screening": 0.0893, "electrons": "36 σ, 40 π, 20 δ, 4 φ", "spin": 0, "S²": 0.0, "highest_filled_level_eV": -4.85, "dipole_D": -4.64, "starts_tried": 10}, {"distance_Å": 0.4, "screening": 0.0706, "electrons": "36 σ, 40 π, 20 δ, 4 φ", "spin": 0, "S²": 0.0, "highest_filled_level_eV": -4.77, "dipole_D": -4.9, "starts_tried": 8}, {"distance_Å": 0.45, "screening": 0.0573, "electrons": "36 σ, 40 π, 20 δ, 4 φ", "spin": 0, "S²": 0.0, "highest_filled_level_eV": -4.96, "dipole_D": -4.37, "starts_tried": 10}, {"distance_Å": 0.5, "screening": 0.0472, "electrons": "36 σ, 40 π, 20 δ, 4 φ", "spin": 0, "S²": 0.0, "highest_filled_level_eV": -3.26, "dipole_D": -3.1, "starts_tried": 19}, {"distance_Å": 0.6, "screening": 0.032, "electrons": "38 σ, 41 π, 20 δ, 1 φ", "spin": 2, "S²": 2.01, "highest_filled_level_eV": -5.22, "dipole_D": 0.82, "next_configuration_eV": 0.23, "starts_tried": 29}, {"distance_Å": 0.7, "screening": 0.0216, "electrons": "38 σ, 44 π, 18 δ", "spin": 0, "S²": 1.01, "highest_filled_level_eV": -3.33, "dipole_D": 0.36, "spin_in_other_methods": {"LDA": 2, "PBE0": 2, "ωB97M-V": 2, "Hartree–Fock": 2, "MP2": 2, "CCSD(T)": 2}, "next_configuration_eV": 0.55, "starts_tried": 27}, {"distance_Å": 0.8, "screening": 0.015, "electrons": "39 σ, 44 π, 17 δ", "spin": 2, "S²": 2.01, "highest_filled_level_eV": -2.15, "dipole_D": 3.88, "next_configuration_eV": 0.08, "starts_tried": 19}, {"distance_Å": 0.9, "screening": 0.0107, "electrons": "40 σ, 44 π, 16 δ", "spin": 0, "S²": 0.66, "highest_filled_level_eV": -2.19, "dipole_D": -2.43, "spin_in_other_methods": {"Hartree–Fock": 2, "MP2": 2}, "next_configuration_eV": 0.09, "starts_tried": 14}, {"distance_Å": 1.0, "screening": 0.00744, "electrons": "40 σ, 44 π, 16 δ", "spin": 0, "S²": 0.0, "highest_filled_level_eV": -3.22, "dipole_D": 1.8, "starts_tried": 9}, {"distance_Å": 1.1, "screening": 0.00509, "electrons": "40 σ, 44 π, 16 δ", "spin": 0, "S²": 0.0, "highest_filled_level_eV": -4.12, "dipole_D": 0.82, "starts_tried": 6}, {"distance_Å": 1.2, "screening": 0.00343, "electrons": "40 σ, 44 π, 16 δ", "spin": 0, "S²": 0.0, "highest_filled_level_eV": -5.51, "dipole_D": 0.08, "starts_tried": 5}, {"distance_Å": 1.3, "screening": 0.00227, "electrons": "40 σ, 44 π, 16 δ", "spin": 0, "S²": 0.0, "highest_filled_level_eV": -5.73, "dipole_D": -0.01, "starts_tried": 5}, {"distance_Å": 1.4, "screening": 0.00147, "electrons": "40 σ, 44 π, 16 δ", "spin": 0, "S²": 0.0, "highest_filled_level_eV": -5.15, "dipole_D": 0.18, "starts_tried": 5}, {"distance_Å": 1.5, "screening": 0.000906, "electrons": "40 σ, 44 π, 16 δ", "spin": 0, "S²": 0.0, "highest_filled_level_eV": -4.34, "dipole_D": 0.52, "starts_tried": 11}, {"distance_Å": 1.6, "screening": 0.000515, "electrons": "40 σ, 44 π, 16 δ", "spin": 0, "S²": 0.0, "highest_filled_level_eV": -3.73, "dipole_D": 0.98, "starts_tried": 15}, {"distance_Å": 1.8, "screening": 6.85e-05, "electrons": "40 σ, 44 π, 16 δ", "spin": 0, "S²": 0.0, "highest_filled_level_eV": -2.89, "dipole_D": 2.08, "spin_in_other_methods": {"Hartree–Fock": 2}, "starts_tried": 15}, {"distance_Å": 2.0, "screening": -0.000108, "electrons": "40 σ, 44 π, 16 δ", "spin": 0, "S²": 0.0, "highest_filled_level_eV": -2.36, "dipole_D": 3.21, "spin_in_other_methods": {"Hartree–Fock": 2}, "next_configuration_eV": 0.15, "starts_tried": 18}, {"distance_Å": 2.2, "screening": -0.000175, "electrons": "41 σ, 44 π, 15 δ", "spin": 2, "S²": 2.03, "highest_filled_level_eV": -3.12, "dipole_D": 5.86, "spin_in_other_methods": {"MP2": 0, "CCSD(T)": 0}, "next_configuration_eV": 0.56, "starts_tried": 18}]}, "convergence_with_the_basis": [{"distance_Å": 0.5, "r²SCAN_eV": {"double_zeta": 3402.4, "triple_zeta": 3348.4, "quadruple_zeta": 3325.7}, "triple_over_quadruple_in_%": 0.7}, {"distance_Å": 1.0, "r²SCAN_eV": {"double_zeta": 271.6, "triple_zeta": 264.1, "quadruple_zeta": 262.5}, "triple_over_quadruple_in_%": 0.6}, {"distance_Å": 1.4, "r²SCAN_eV": {"double_zeta": 38.56, "triple_zeta": 37.18, "quadruple_zeta": 36.85}, "triple_over_quadruple_in_%": 0.9}, {"distance_Å": 1.8, "r²SCAN_eV": {"double_zeta": 1.777, "triple_zeta": 1.35, "quadruple_zeta": 1.249}, "triple_over_quadruple_in_%": 8.1}], "against_VASP": {"about": "How close VASP's PAW files can come. These are other runs than those above: r²SCAN without spin and with Fermi smearing of 0.3 eV, for the pair and its atoms, so that both codes treat spin and occupations alike. The values are free energies. VASP had its PBE-made files, a cubic box of 11 Å and the stated cutoff. Its error is against PySCF with all electrons, and includes those of its frozen cores, its overlapping spheres, its cutoff and its box, and that of PySCF's basis. The box's reached 3.5% in tests with Cs, at 3 eV. VASP's error is given as a percentage only where the all-electron repulsion is over 3 eV. A null is a run that didn't converge or finish, as VASP's may not where its spheres overlap far.", "values": [{"distance_Å": 1.1, "all_electrons_eV": 163.1, "VASP_eV": {"Ru and Ba_sv at 400 eV": 148.4, "Ru_pv and Ba_sv at 400 eV": 204.3, "Ru_sv_GW and Ba_sv_GW at 900 eV": 168.2}, "error_in_%": {"Ru and Ba_sv at 400 eV": -9.0, "Ru_pv and Ba_sv at 400 eV": 25.3, "Ru_sv_GW and Ba_sv_GW at 900 eV": 3.2}}, {"distance_Å": 1.2, "all_electrons_eV": 100.2, "VASP_eV": {"Ru and Ba_sv at 400 eV": 104.3, "Ru_pv and Ba_sv at 400 eV": 139.9, "Ru_sv_GW and Ba_sv_GW at 900 eV": 104.2}, "error_in_%": {"Ru and Ba_sv at 400 eV": 4.1, "Ru_pv and Ba_sv at 400 eV": 39.6, "Ru_sv_GW and Ba_sv_GW at 900 eV": 4.0}}, {"distance_Å": 1.3, "all_electrons_eV": 60.8, "VASP_eV": {"Ru and Ba_sv at 400 eV": 72.5, "Ru_pv and Ba_sv at 400 eV": 92.79, "Ru_sv_GW and Ba_sv_GW at 900 eV": 63.05}, "error_in_%": {"Ru and Ba_sv at 400 eV": 19.2, "Ru_pv and Ba_sv at 400 eV": 52.6, "Ru_sv_GW and Ba_sv_GW at 900 eV": 3.7}}, {"distance_Å": 1.4, "all_electrons_eV": 35.96, "VASP_eV": {"Ru and Ba_sv at 400 eV": 48.58, "Ru_pv and Ba_sv at 400 eV": 58.89, "Ru_sv_GW and Ba_sv_GW at 900 eV": 37.02}, "error_in_%": {"Ru and Ba_sv at 400 eV": 35.1, "Ru_pv and Ba_sv at 400 eV": 63.8, "Ru_sv_GW and Ba_sv_GW at 900 eV": 3.0}}, {"distance_Å": 1.5, "all_electrons_eV": 20.2, "VASP_eV": {"Ru and Ba_sv at 400 eV": 30.74, "Ru_pv and Ba_sv at 400 eV": 35.43, "Ru_sv_GW and Ba_sv_GW at 900 eV": 20.66}, "error_in_%": {"Ru and Ba_sv at 400 eV": 52.1, "Ru_pv and Ba_sv at 400 eV": 75.4, "Ru_sv_GW and Ba_sv_GW at 900 eV": 2.3}}, {"distance_Å": 1.6, "all_electrons_eV": 10.19, "VASP_eV": {"Ru and Ba_sv at 400 eV": 18.01, "Ru_pv and Ba_sv at 400 eV": 19.88, "Ru_sv_GW and Ba_sv_GW at 900 eV": 10.38}, "error_in_%": {"Ru and Ba_sv at 400 eV": 76.7, "Ru_pv and Ba_sv at 400 eV": 95.1, "Ru_sv_GW and Ba_sv_GW at 900 eV": 1.8}}, {"distance_Å": 1.8, "all_electrons_eV": 0.017, "VASP_eV": {"Ru and Ba_sv at 400 eV": 3.774, "Ru_pv and Ba_sv at 400 eV": 3.888, "Ru_sv_GW and Ba_sv_GW at 900 eV": 0.051}}, {"distance_Å": 2.0, "all_electrons_eV": -3.461, "VASP_eV": {"Ru and Ba_sv at 400 eV": -1.675, "Ru_pv and Ba_sv at 400 eV": -1.731, "Ru_sv_GW and Ba_sv_GW at 900 eV": -3.444}}, {"distance_Å": 2.2, "all_electrons_eV": -4.18, "VASP_eV": {"Ru and Ba_sv at 400 eV": -3.294, "Ru_pv and Ba_sv at 400 eV": -3.317, "Ru_sv_GW and Ba_sv_GW at 900 eV": -4.162}}, {"distance_Å": 2.4, "all_electrons_eV": -3.973, "VASP_eV": {"Ru and Ba_sv at 400 eV": -3.527, "Ru_pv and Ba_sv at 400 eV": -3.527, "Ru_sv_GW and Ba_sv_GW at 900 eV": -3.95}}]}, "notes_on_the_results": {"doubts": ["At 0.8 Å a coupled-cluster amplitude is over 0.25, so one determinant describes the pair poorly, and MP2 and CCSD(T) are less sure there.", "At 1.6, 1.8, 2, 2.2 Å MP2 is over 1.5 eV and over 10% from CCSD(T), so its second order isn't enough there."]}, "run_times": ["a free atom's levels in PySCF, in r²SCAN and then Hartree–Fock, to choose its frozen core, 2 runs (1 atoms): 6 to 31 s each on 16 vCPUs (AMD EPYC).", "all-electron runs of a free atom in PySCF: a search of its configurations in r²SCAN, and then LDA, PBE0, ωB97M-V, Hartree–Fock, MP2 and CCSD(T), 2 runs (1 atoms): 74 to 129 s each on 16 vCPUs (AMD EPYC, Intel Xeon).", "all-electron runs of the pair at each distance in PySCF: a search of its configurations in r²SCAN, and then LDA, PBE0, ωB97M-V, Hartree–Fock, MP2 and CCSD(T) (2 atoms): 7,207 s on 32 vCPUs (AMD EPYC).", "a search of the pair's configurations, in all-electron Hartree–Fock in PySCF (2 atoms): 4,289 s on 16 vCPUs (AMD EPYC).", "all-electron runs of a free atom in PySCF, from each high-spin filling of its s and d orbitals: r²SCAN, LDA, PBE0, ωB97M-V, Hartree–Fock, MP2 and CCSD(T) (1 atoms): 512 s on 16 vCPUs (AMD EPYC).", "all-electron r²SCAN single points without spin in PySCF, of the pair and its atoms (2 atoms): 243 s on 16 vCPUs (AMD EPYC)."]}